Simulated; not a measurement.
{"material": "amorphous SiO₂/largely crystalline HfO₂ with an oxide layer of 75% Ti and 25% Li", "family": "dipole layers between amorphous silica and largely crystalline hafnia", "design": {"dopant": "Li", "codopant": "Ti", "share": 75}, "added_cations_1e14_per_cm2": {"Li": 1.81, "Ti": 5.44}, "method": "Learned potentials made this structure. NEP89 quenched the two films, and PET-MAD relaxed them, and then, with every mass set to 25 u, melted the middle of the stack at 5000 K, held it at 3200 K for 4.5 ps, cooled it to 1400 K in 9 ps and then to 100 K, and relaxed it. r²SCAN at 500 eV (PAW, Γ point, dipole correction) then relaxed it for up to 12 steps, towards 0.12 eV/Å. Atoms tagged 0 stayed where the potentials put them, and those tagged 2 moved as one body. The undoped stacks' and crystalline oxides' values were calculated beforehand in the DFT code, with the same PAW files. A threshold shift is the vacuum step of a blank, which is the same stack with a layer of HfO₂, less this stack's.", "check_against_measurements": "This method missed its check: for six elements, differences between mean shifts were 0.32 V off, where 0.25 was allowed and predicting no change gives 0.44. That supports a large change's direction, and not its size. The other quantities are unchecked. No measured shift was compared for Li. Measured with Ti alone, in other stacks: about +0.25 V for 1 nm of its oxide (Maeng et al., Applied Physics Letters 96, 082905, 2010).", "limits": "There is no silicon channel, gate metal or fixed charge, and the layer was put at the interface by hand. The potentials have no explicit long-range electrostatics. PET-MAD's energies favour large dipoles more than r²SCAN's do, so it probably exaggerates differences between layers. The slab's free faces can set its gap. The melt's height is fixed by an assumed volume for each oxide, which the added thickness mostly repeats.", "note": "This is one small glass. Its step scatters from glass to glass by 0.6 to 1.2 V, depending on the layer, so only the mean of many is a prediction. A state's shares are as the DFT code divides it among the atoms, and another division would give other shares.", "zero_of_the_shifts": "The blank only adds HfO₂ to HfO₂, which should shift nothing, yet its vacuum step lies 0.26 ± 0.05 V from that of the stack with no layer, for an unknown cause. So the zero of these shifts is unsure by about that much, and those from the blank were mostly more negative than the measured ones.", "threshold_shift_of_all_cells_V": {"mean": -0.454, "standard_error": 0.077, "cells": 128, "mean_from_the_stack_with_no_layer": -0.189}, "r2SCAN": {"vacuum_step_hafnia_less_silica_eV": -0.38, "slab_gap_eV": 3.038, "highest_filled_state_shares": {"Si": 0.0, "O": 0.94, "Hf": 0.06, "Li": 0.0, "Ti": 0.0}, "lowest_empty_state_shares": {"Si": 0.01, "O": 0.21, "Hf": 0.04, "Li": 0.0, "Ti": 0.75}, "threshold_shift_V": -0.781, "largest_force_left_eV_per_angstrom": 0.037, "dopants": {"Li": {"effective_coordination_number": 2.97, "oxygen_bond_angstrom": 1.972, "share_of_its_oxygens_on_Si": 1.0, "share_of_its_oxygens_on_Hf": 0.0}, "Ti": {"effective_coordination_number": 4.06, "oxygen_bond_angstrom": 1.856, "share_of_its_oxygens_on_Si": 0.32, "share_of_its_oxygens_on_Hf": 0.64}}, "Si_O_Si_bridges": 39, "oxygens_on_one_Si": 19, "O_O_bonds": 0}, "structure_from_the_learned_potentials": {"cell_angstrom": [10.5, 10.5, 29.0], "elements": "Si Si O O Si O Si O Si Si O O O O O O Si O O Si O O Si O O O O O Si O O O O Si O O Si Si O O Si O Si Si O O Si Si O O O O O O Si O O O O O O O Si O O Si O Si Si O O Si O O O O O O Hf O Hf O O O Hf O O O O O O O Hf O O Hf O O O Hf O Hf Hf Hf Hf O Hf O Hf Hf O Hf O O O O O Hf O O Hf Hf O O Hf Hf O O O O O O O O O Hf Hf O O O Hf O Hf Hf Li O O O O Ti O Ti Ti Li O O O O O O O Ti Ti O Ti", "tags": "010100001110000111011110010011111110011000011100010101100011100111101110222111122111211111221222111121221221211221212112212121111211122211211112111111111111111111111", "positions_angstrom": [[4.026, 0.804, 6.254], [8.848, 4.822, 10.552], [7.85, 9.579, 5.408], [2.665, 4.845, 13.824], [6.425, 9.243, 6.166], [7.815, 1.216, 8.622], [9.622, 6.257, 6.083], [5.628, 2.714, 8.901], [9.218, 0.22, 15.24], [1.997, 1.173, 11.554], [2.585, 7.936, 10.732], [0.784, 2.546, 5.563], [5.471, 4.987, 5.614], [0.204, 5.222, 5.383], [9.85, 6.064, 7.702], [8.431, 6.451, 10.251], [7.112, 2.488, 9.44], [1.76, 9.624, 9.104], [6.724, 6.075, 7.675], [5.159, 5.486, 8.552], [10.385, 4.675, 9.952], [2.79, 5.29, 10.525], [5.097, 4.726, 11.558], [9.876, 7.841, 5.736], [8.093, 5.905, 5.574], [3.121, 0.717, 12.6], [2.8, 4.302, 5.502], [1.184, 4.244, 7.576], [8.873, 8.247, 13.855], [7.491, 1.966, 10.957], [1.532, 6.511, 8.748], [5.518, 1.182, 12.187], [8.832, 4.516, 12.144], [6.661, 2.301, 12.278], [5.617, 5.096, 10.036], [3.598, 0.368, 7.788], [8.024, 10.09, 8.532], [2.804, 6.671, 9.722], [5.049, 3.541, 14.928], [4.524, 2.376, 6.098], [1.084, 0.961, 5.866], [5.212, 10.276, 5.782], [9.383, 9.387, 5.978], [8.935, 7.936, 10.753], [2.607, 7.688, 13.458], [9.927, 1.636, 14.968], [1.238, 4.073, 5.964], [2.177, 0.593, 8.576], [4.113, 4.438, 7.755], [2.738, 8.685, 17.556], [6.049, 7.687, 5.767], [4.209, 6.807, 8.83], [2.629, 0.649, 5.386], [8.109, 9.052, 9.835], [0.463, 4.644, 18.999], [6.734, 9.429, 7.768], [9.28, 9.691, 7.583], [1.032, 0.646, 7.454], [8.011, 3.897, 9.496], [3.934, 3.595, 11.668], [10.496, 8.155, 10.52], [10.432, 10.447, 5.285], [4.257, 4.004, 6.198], [9.622, 2.764, 17.787], [9.519, 9.729, 14.005], [1.364, 8.999, 10.514], [1.107, 10.302, 11.465], [0.467, 5.274, 8.596], [4.587, 0.292, 13.162], [8.551, 8.041, 12.289], [2.441, 1.498, 9.922], [6.55, 6.152, 6.081], [5.387, 9.785, 22.903], [7.853, 8.366, 21.561], [2.837, 9.908, 23.016], [6.304, 3.912, 12.273], [0.357, 7.633, 17.607], [0.187, 1.2, 21.097], [2.349, 6.651, 17.585], [10.36, 9.936, 23.059], [9.689, 1.362, 22.706], [4.888, 0.703, 14.672], [10.364, 7.804, 20.835], [10.091, 7.222, 14.37], [9.456, 4.699, 22.574], [1.601, 6.428, 15.693], [10.255, 4.31, 15.018], [8.435, 7.407, 17.17], [6.448, 5.323, 17.474], [7.49, 6.813, 19.654], [2.948, 6.566, 22.944], [7.877, 4.514, 21.39], [2.88, 2.024, 17.952], [0.452, 3.025, 22.853], [8.322, 6.392, 23.034], [6.608, 9.97, 21.333], [3.652, 5.02, 17.13], [4.025, 3.102, 19.299], [7.641, 3.312, 15.944], [10.01, 6.205, 16.271], [5.417, 1.31, 21.098], [4.583, 8.865, 18.704], [4.092, 8.248, 22.455], [1.782, 3.021, 21.327], [7.685, 9.902, 17.561], [2.605, 8.275, 21.04], [1.493, 9.972, 21.41], [4.871, 9.197, 12.968], [4.144, 1.062, 22.707], [5.581, 1.624, 19.007], [9.675, 10.025, 16.674], [9.514, 8.041, 22.611], [0.262, 6.451, 22.915], [4.792, 2.103, 17.126], [2.682, 4.813, 21.1], [6.024, 8.642, 17.25], [5.67, 1.752, 23.715], [4.96, 4.898, 18.815], [1.116, 9.823, 19.403], [8.539, 2.971, 23.415], [6.818, 6.34, 21.517], [7.934, 3.779, 17.875], [7.928, 0.882, 21.986], [0.107, 4.643, 20.797], [4.211, 4.949, 22.609], [6.67, 6.915, 16.092], [6.558, 3.421, 19.271], [6.353, 10.166, 19.284], [4.147, 6.852, 18.722], [3.368, 3.026, 22.778], [8.118, 5.667, 15.249], [5.147, 8.476, 20.696], [1.439, 6.015, 19.286], [5.44, 6.778, 22.891], [2.622, 1.157, 21.186], [1.575, 6.476, 21.346], [8.49, 4.041, 14.122], [8.826, 9.223, 19.038], [5.9, 4.304, 23.395], [3.874, 0.347, 18.715], [6.196, 1.87, 15.639], [5.223, 5.216, 20.839], [0.375, 2.775, 16.302], [6.729, 2.819, 22.476], [7.128, 7.46, 8.922], [1.363, 2.593, 11.986], [7.611, 0.259, 15.555], [7.51, 8.103, 14.672], [4.899, 6.171, 12.263], [0.974, 9.588, 17.725], [1.339, 0.906, 17.202], [3.567, 4.254, 15.406], [2.147, 4.293, 12.016], [4.076, 2.688, 9.81], [1.401, 3.22, 19.166], [0.807, 4.785, 17.305], [7.158, 1.409, 17.69], [0.889, 5.615, 12.313], [9.37, 5.261, 18.548], [4.924, 6.819, 15.041], [7.435, 2.249, 13.698], [4.416, 7.497, 13.426], [9.024, 7.447, 19.024], [2.434, 2.907, 16.082], [1.399, 6.444, 13.83]]}, "structure_after_r2SCAN": {"cell_angstrom": [10.5, 10.5, 29.0], "elements": "Si Si O O Si O Si O Si Si O O O O O O Si O O Si O O Si O O O O O Si O O O O Si O O Si Si O O Si O Si Si O O Si Si O O O O O O Si O O O O O O O Si O O Si O Si Si O O Si O O O O O O Hf O Hf O O O Hf O O O O O O O Hf O O Hf O O O Hf O Hf Hf Hf Hf O Hf O Hf Hf O Hf O O O O O Hf O O Hf Hf O O Hf Hf O O O O O O O O O Hf Hf O O O Hf O Hf Hf Li O O O O Ti O Ti Ti Li O O O O O O O Ti Ti O Ti", "tags": "010100001110000111011110010011111110011000011100010101100011100111101110222111122111211111221222111121221221211221212112212121111211122211211112111111111111111111111", "positions_angstrom": [[4.026, 0.804, 6.254], [8.844, 4.826, 10.538], [7.85, 9.579, 5.408], [2.633, 4.884, 13.794], [6.425, 9.243, 6.166], [7.815, 1.216, 8.622], [9.622, 6.257, 6.083], [5.628, 2.714, 8.901], [9.177, 0.274, 15.207], [1.973, 1.193, 11.541], [2.602, 7.957, 10.714], [0.784, 2.546, 5.563], [5.471, 4.987, 5.614], [0.204, 5.222, 5.383], [9.85, 6.064, 7.702], [8.444, 6.457, 10.235], [7.115, 2.492, 9.434], [1.755, 9.626, 9.099], [6.724, 6.075, 7.675], [5.151, 5.494, 8.547], [10.385, 4.666, 9.948], [2.791, 5.312, 10.52], [5.076, 4.744, 11.551], [9.876, 7.841, 5.736], [8.093, 5.905, 5.574], [3.106, 0.747, 12.578], [2.8, 4.302, 5.502], [1.184, 4.244, 7.576], [8.847, 8.302, 13.826], [7.503, 1.977, 10.952], [1.523, 6.517, 8.741], [5.507, 1.205, 12.156], [8.809, 4.527, 12.125], [6.655, 2.316, 12.261], [5.607, 5.115, 10.033], [3.598, 0.368, 7.788], [8.024, 10.09, 8.532], [2.801, 6.686, 9.706], [5.01, 3.583, 14.898], [4.524, 2.376, 6.098], [1.084, 0.961, 5.866], [5.212, 10.276, 5.782], [9.383, 9.387, 5.978], [8.944, 7.94, 10.746], [2.587, 7.722, 13.423], [9.861, 1.71, 14.963], [1.238, 4.073, 5.964], [2.177, 0.593, 8.576], [4.113, 4.438, 7.755], [2.703, 8.746, 17.52], [6.049, 7.687, 5.767], [4.199, 6.816, 8.808], [2.629, 0.649, 5.386], [8.12, 9.046, 9.822], [0.414, 4.702, 18.956], [6.734, 9.429, 7.768], [9.28, 9.691, 7.583], [1.032, 0.646, 7.454], [8.01, 3.903, 9.477], [3.91, 3.61, 11.668], [10.508, 8.15, 10.533], [10.432, 10.447, 5.285], [4.257, 4.004, 6.198], [9.577, 2.827, 17.788], [9.474, 9.797, 13.957], [1.367, 9.008, 10.513], [1.094, 10.316, 11.454], [0.467, 5.274, 8.596], [4.573, 0.32, 13.132], [8.518, 8.063, 12.266], [2.428, 1.509, 9.913], [6.55, 6.152, 6.081], [5.332, 9.85, 22.862], [7.798, 8.43, 21.519], [2.782, 9.973, 22.975], [6.285, 3.92, 12.245], [0.328, 7.693, 17.545], [0.129, 1.272, 21.056], [2.306, 6.709, 17.548], [10.305, 10.001, 23.018], [9.634, 1.426, 22.665], [4.858, 0.728, 14.646], [10.31, 7.864, 20.796], [10.06, 7.282, 14.34], [9.4, 4.764, 22.532], [1.572, 6.479, 15.654], [10.229, 4.361, 14.998], [8.399, 7.475, 17.138], [6.405, 5.382, 17.438], [7.454, 6.857, 19.614], [2.893, 6.631, 22.903], [7.822, 4.578, 21.348], [2.853, 2.06, 17.933], [0.397, 3.09, 22.812], [8.266, 6.456, 22.993], [6.553, 10.035, 21.292], [3.607, 5.072, 17.089], [3.982, 3.156, 19.257], [7.598, 3.36, 15.917], [9.965, 6.258, 16.242], [5.361, 1.374, 21.056], [4.542, 8.917, 18.661], [4.037, 8.313, 22.413], [1.726, 3.086, 21.286], [7.646, 9.946, 17.526], [2.549, 8.34, 20.999], [1.438, 10.036, 21.369], [4.857, 9.229, 12.923], [4.088, 1.126, 22.666], [5.551, 1.678, 18.971], [9.644, 10.072, 16.631], [9.459, 8.105, 22.57], [0.206, 6.516, 22.874], [4.75, 2.147, 17.093], [2.627, 4.878, 21.058], [5.989, 8.687, 17.221], [5.614, 1.817, 23.674], [4.913, 4.95, 18.775], [1.052, 9.876, 19.356], [8.484, 3.036, 23.374], [6.763, 6.405, 21.475], [7.886, 3.842, 17.843], [7.872, 0.946, 21.944], [0.051, 4.703, 20.742], [4.156, 5.014, 22.567], [6.643, 6.97, 16.065], [6.514, 3.476, 19.231], [6.32, 10.224, 19.239], [4.108, 6.906, 18.676], [3.313, 3.09, 22.736], [8.079, 5.714, 15.214], [5.095, 8.54, 20.653], [1.387, 6.077, 19.241], [5.385, 6.842, 22.849], [2.567, 1.222, 21.144], [1.52, 6.54, 21.304], [8.466, 4.071, 14.123], [8.783, 9.279, 19.006], [5.845, 4.369, 23.354], [3.836, 0.397, 18.693], [6.157, 1.908, 15.615], [5.175, 5.271, 20.791], [0.336, 2.825, 16.31], [6.674, 2.883, 22.434], [7.159, 7.432, 8.938], [1.334, 2.611, 11.972], [7.571, 0.292, 15.529], [7.487, 8.151, 14.648], [4.886, 6.183, 12.266], [0.94, 9.647, 17.675], [1.292, 0.968, 17.173], [3.519, 4.28, 15.385], [2.124, 4.316, 12.004], [4.092, 2.67, 9.851], [1.356, 3.283, 19.12], [0.768, 4.841, 17.265], [7.116, 1.462, 17.645], [0.864, 5.64, 12.287], [9.329, 5.332, 18.491], [4.884, 6.909, 15.028], [7.407, 2.267, 13.688], [4.398, 7.538, 13.402], [8.99, 7.51, 19.001], [2.397, 2.946, 16.058], [1.375, 6.486, 13.803]]}, "run_times": ["melt and quench of 2 cells with the learned potential PET-MAD, 64 runs (165 atoms): 2,270 to 5,485 s each on 4 vCPUs (AMD EPYC, Intel Xeon).", "r²SCAN relaxation, 128 runs (165 atoms): 124 to 843 s each on 16 vCPUs (AMD EPYC, Intel Xeon).", "HSE06 single point, 4 runs (165 atoms): 485 to 1,230 s each on 16 vCPUs (AMD EPYC, Intel Xeon)."]}